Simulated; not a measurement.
{"material": "amorphous Ge₅Te₈₁Se₁₄", "family": "infrared chalcogenide glasses", "design": {"base": "Te", "second": "Se", "second_percent": 14, "third": "Ge", "third_percent": 5, "fourth": null, "fourth_percent": 0}, "nominal_atomic_percent": {"Ge": 5.0, "Se": 14.0, "Te": 81.0}, "method": "One cell of this glass. A learned potential (a NEP) made a melt of about 100 atoms at 1400 K. The DFT code then cooled it on r²SCAN+rVV10's own forces, from 1200 to 300 K at 14 K/ps under 0.3 GPa, at Γ, with large-core PAW datasets, a cutoff of 300 eV, a smearing of 0.15 eV, steps of 10 fs and a loose convergence of the electrons. It then relaxed the atoms and the volume at 0 K, with its usual datasets. One cell's values scatter about the glass's. The load was chosen to bring six trial glasses near their measured densities when a learned potential cooled them. So fast a quench leaves more disorder than a real glass has, and the composition may really crystallise or unmix. The DFT code calculated the cells in r²SCAN+rVV10 at Γ, without spin. A cell counts as relaxed if no force is over 0.15 eV/Å. A learned potential proposes how the ions follow a strain or a field, and directions in which it slides are pinned. That can leave one cell's modulus a fifth too high. The moduli are Voigt's averages, an upper bound. Neighbours are counted within 0.4 Å of the sum of their covalent radii but not across four-membered rings, and their means are over the atoms. The mean bond length averages each kind of bond's median. The formation energy is from the elements' crystals, in the same build and at the same cutoff but on their own k-meshes, with no correction. The electrons' responses are plain r²SCAN's. ε∞ and the Born charges are by perturbation theory, on a shifted 2×2×2 mesh. The spectrum is the DFT code's, of independent electrons on a 2×2×2 mesh, with the empty bands raised by HSE06's shift. Tauc's line is fitted where α is 100,000 to 400,000 per cm. The index is at 1550 nm, from that spectrum alone. The index leaves out the defects' absorption, below the Tauc gap or under 0.25 eV in r²SCAN. From that cut up to the foot of the range of Tauc's fit, or to 0.2 eV above the cut if that is higher, ε₂ is capped by a curve of Tauc's form, (1 − cut/E)², which is scaled to meet the spectrum there, so that ε₂ falls to zero with no step. That shape is a choice. The cut, and the share of ε₂ that the cap keeps, are the whole glass's. A nearly gapless cell's index can be a fifth from the others'. In plain r²SCAN this cell's gap is 0.57 eV at Γ, but 0.44 eV on the spectrum's mesh, so a gap at Γ overstates its band gap.", "check_against_measurements": "None of these values has been checked against measurements.", "atoms_in_the_cell": {"Ge": 5, "Se": 14, "Te": 81}, "density_g_per_cm3": 5.475, "youngs_modulus_gpa": null, "mean_coordination": 2.12, "mean_bond_length_angstrom": 2.723, "formation_energy_ev_per_atom": 0.089, "static_dielectric_constant": 24.533, "refractive_index": 4.19, "tauc_gap_ev": 0.779, "bulk_modulus_gpa": null, "shear_modulus_gpa": null, "electronic_dielectric_constant": 15.617, "hse06_gap_between_levels_at_gamma_ev": 0.871, "failures": [], "structure_relaxed_by_dft": {"cubic_cell_side_angstrom": 15.298, "positions_angstrom": {"Ge": [[5.777, 3.02, 1.999], [5.265, 0.467, 15.036], [14.801, 5.311, 8.09], [10.572, 9.21, 5.952], [0.265, 8.828, 7.062]], "Se": [[12.363, 12.435, 13.367], [2.201, 4.763, 11.843], [14.784, 12.653, 4.747], [4.424, 1.077, 1.853], [6.657, 10.2, 3.025], [7.5, 1.287, 14.658], [2.654, 13.39, 2.483], [5.461, 3.88, 4.17], [12.417, 11.348, 8.705], [12.106, 2.513, 9.207], [9.012, 8.607, 0.312], [4.836, 4.588, 0.478], [9.318, 12.241, 15.052], [5.112, 13.377, 14.932]], "Te": [[7.842, 5.14, 13.364], [4.58, 5.635, 11.435], [8.242, 8.369, 6.922], [9.298, 2.559, 4.856], [11.614, 8.535, 9.685], [8.999, 1.06, 10.948], [1.648, 5.875, 14.137], [11.043, 11.703, 6.547], [2.593, 13.134, 15.131], [4.098, 1.594, 12.937], [1.325, 7.733, 1.608], [0.351, 10.406, 3.927], [0.418, 5.582, 5.102], [10.245, 12.977, 3.669], [5.721, 7.828, 3.473], [2.734, 3.671, 6.305], [8.403, 14.678, 6.818], [6.671, 1.998, 5.522], [5.3, 15.078, 11.221], [5.618, 4.763, 7.652], [1.512, 8.384, 13.016], [10.288, 8.812, 3.402], [4.465, 7.273, 7.39], [10.067, 4.763, 6.496], [8.255, 4.909, 8.709], [10.7, 8.154, 13.688], [8.378, 7.406, 11.939], [4.862, 8.56, 14.284], [11.058, 6.008, 10.838], [2.495, 14.839, 5.838], [0.733, 7.382, 9.38], [12.151, 0.638, 13.808], [13.554, 15.129, 6.539], [11.867, 4.947, 3.511], [8.274, 2.341, 1.606], [9.811, 11.878, 11.181], [14.986, 11.189, 8.138], [4.577, 8.008, 10.126], [0.24, 14.24, 2.787], [8.558, 13.559, 12.982], [13.52, 7.089, 4.102], [13.532, 4.504, 10.34], [10.725, 0.055, 0.747], [6.629, 13.18, 8.399], [11.693, 10.968, 2.268], [0.053, 2.439, 13.385], [11.251, 3.161, 13.219], [12.437, 7.678, 7.077], [7.86, 10.931, 9.504], [12.957, 2.512, 6.796], [5.011, 10.753, 12.436], [0.521, 14.871, 8.057], [14.002, 2.649, 2.113], [14.478, 8.357, 11.508], [7.91, 6.651, 4.787], [11.146, 5.914, 0.939], [2.959, 10.797, 4.765], [6.489, 11.118, 5.468], [14.111, 12.114, 11.577], [12.991, 4.922, 14.458], [2.179, 5.43, 2.854], [1.199, 0.446, 11.873], [14.134, 14.793, 10.676], [10.405, 15.245, 8.836], [1.415, 1.866, 4.638], [7.802, 13.3, 2.279], [7.016, 2.472, 9.709], [3.235, 13.554, 10.032], [2.747, 10.087, 7.457], [6.277, 13.789, 4.594], [6.836, 6.226, 0.476], [15.144, 10.562, 15.021], [2.449, 11.763, 12.102], [3.599, 9.373, 1.377], [13.86, 12.976, 0.22], [4.284, 0.468, 7.674], [1.489, 3.615, 8.751], [0.872, 1.717, 0.648], [7.404, 10.413, 14.765], [12.484, 0.474, 2.914], [13.149, 8.68, 0.379]]}}, "notes_on_the_results": {"why_null": "Values of youngs_modulus_gpa, bulk_modulus_gpa and shear_modulus_gpa that aren't known to be sound are left out."}, "run_times": ["melt and quench on a learned NEP in LAMMPS, and an anneal on PET-MAD-S 1.6, of which only 4 hot melts are used here, 6 runs (100 atoms): 597 to 1,210 s each on 4 vCPUs (AMD EPYC, Intel Xeon).", "r²SCAN+rVV10 dynamics in the DFT code, for one of a quench's four stages, 16 runs (100 atoms): 183 to 304 s each on one H100.", "r²SCAN+rVV10 relaxation, 4 runs (100 atoms): 405 to 660 s each on 8 vCPUs (AMD EPYC, Intel Xeon).", "r²SCAN optical spectrum and HSE06 levels in the DFT code, 4 runs (100 atoms): 126 to 462 s each on 16 vCPUs (AMD EPYC, Intel Xeon).", "r²SCAN+rVV10 elastic constants in the DFT code, with the ions' moves proposed by the learned potential PET-MAD-S 1.6, 4 runs (100 atoms): 239 to 343 s each on 16 vCPUs (AMD EPYC).", "r²SCAN response to a field in the DFT code, 3 runs (100 atoms): 27 to 37 s each on one H100.", "r²SCAN+rVV10 force constants in the DFT code, along moves proposed by the learned potential PET-MAD-S 1.6, 3 runs (100 atoms): 155 to 374 s each on 16 vCPUs (AMD EPYC, Intel Xeon)."]}